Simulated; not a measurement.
{"film": "amorphous Ge₂As₃Se₅", "guest": "Mn", "method": "Plane-wave PAW DFT in our DFT code, at Γ, in fixed periodic cells with one added atom of the guest. Many starts were proposed by a learned potential, and r²SCAN found every structure here, with a cutoff of 330 eV, coarse grids and a held total spin. Energies are single points at those structures, with a free spin and the program's search for lower electronic states, in r²SCAN, r²SCAN+rVV10 and PBEsol at 570 eV, and in HSE06 and DD-PBE0 at 510 eV. (The cutoffs are smooth, and the program's warnings quote their upper ends, 10% higher.) Another method may prefer another site, spin or path than r²SCAN's. DD-PBE0 is PBE0 with 1/ε∞ of exact exchange, here 0.14. A full shell with a wide gap was tested for a magnetic state only in r²SCAN. There is no spin–orbit coupling, and no thermal or zero-point term. A cell's highest filled and lowest empty Kohn–Sham levels are given where they lie at the guest, shifted for its images, which can put them outside the gap.", "cells": "The film is modelled by 6 periodic cells, with no surface, which were chosen from 10 for a low energy and a wide gap. First a learned NEP potential quenched them from the melt at a median rate of about 0.5 K/ps under 0.3 GPa, and the learned PET-MAD-S 1.6 annealed those. r²SCAN, in an earlier build of our DFT code, then aged each by keeping whichever of over 100 local disturbances lowered it, and r²SCAN+rVV10 relaxed it to zero stress. This record uses 2 of them.", "check_against_measurements": "We found no measured energy of solution or charge level to check these against. In As₂Se₃, cells with Cu, Ag or Au are stablest at −1 at mid-gap, while tracers of all three drift as about +1 in the real glass. In HSE06, +1 lies under 0.1 eV higher (4% of the gap or less). The guest's Bader charge is nearly the same at both, so the glass holds the two further electrons. Ten ions' bonds in silica, two silicate glasses and As₂Se₃ were a mean of 3.7% from those in X-ray absorption, and mostly too long, which missed our mark of 3%. The measured ions have compensating charges nearby, which these lack, and six are in a glass of another composition.", "known_errors": "Cells scatter by a median 0.14 eV, and in 10 trials another seed's first search moved the stablest energy by a mean of 0.15 eV (each about 6% of a typical one), and at worst by 0.65 eV. In cells four times as large, 9 energies at charge +1 moved by a mean of 0.02 eV (about 1%), 16 at +2 by 0.10 eV (2%), and 10 at higher charges by 0.25 eV (5%), and at worst by 0.53 eV. About a tenth of charged sites have a potential that is centred away from the guest, and can be further off. VASP's r²SCAN, at the same structures, differed from 21 energies of solution by a mean of 0.04 eV (1.5%). A search twice as hard found a site over 0.1 eV lower for 16 of 81 charges, and ended that much higher for 3. Real films have rarer and deeper sites, and other defects, than a few small cells do, and their density may differ.", "film_alone": {"atoms_in_a_cell": {"As": 30, "Ge": 20, "Se": 50}, "density_g_per_cm3": 4.48, "r²SCAN_permittivity_at_Γ_as_a_median_of_three_cells": {"static": 9.21, "optical": 6.99}, "gap_at_Γ_eV": {"r²SCAN": 1.32, "r²SCAN+rVV10": 1.31, "PBEsol": 1.06, "HSE06": 1.78, "DD-PBE0": 1.85}, "flaws_summed_over_these_cells": {"As with 4 bonds": 1, "Ge with 3 bonds": 2, "Ge with 2 bonds": 2, "Se with 3 bonds": 3, "Se with 1 bonds": 2}}, "definitions": "An energy of solution is that of moving one atom from its own crystal (Mn started in its antiferromagnetic tetragonal (γ) form, which in r²SCAN and r²SCAN+rVV10 slides to bcc, relaxed in each semilocal method on a dense mesh), or from the vacuum, to the lowest site found in a cell. Any electrons go to or from the middle of that method's gap. A real contact sets another Fermi level, and each eV higher adds the charge × 1 eV, so a negative energy needn't mean that the metal dissolves. A charge is the whole cell's, and needn't be the guest's oxidation state. Its images are corrected by Kumagai and Oba's scheme. Charges from 0 to +4 were tried. A learned potential relaxed over 100 starts in a cell, in its voids and its bonds, and at each charge r²SCAN relaxed the lowest few and some others. The guest replaces no atom, so a slow reaction with the film could end lower. A charge has values only if r²SCAN leaves no loose electron, hole or spin in the film in at least half of the cells, though the film's own bonds may take up or give a pair of electrons. A level under 0 or over the gap lies in a band. Two of the film's atoms count as bonded up to 0.33 Å over their covalent radii's sum, unless both are Si, Ge, B or P and they share two or more N, O or C neighbours. A bond is listed as broken or made only if their distance also changes by over 0.5 Å, and a metal's contacts with metals, Si or Ge aren't listed.", "stablest_charge_at_mid-gap": {"r²SCAN": "0", "r²SCAN+rVV10": "0", "PBEsol": "0", "HSE06": "0", "DD-PBE0": "0"}, "its_mean_energy_of_solution_eV": {"from_its_crystal": {"r²SCAN": -0.79, "r²SCAN+rVV10": -0.85, "PBEsol": 0.12}, "from_the_free_atom": {"r²SCAN": -4.01, "r²SCAN+rVV10": -4.3, "PBEsol": -4.44, "HSE06": -3.59, "DD-PBE0": -3.6}}, "references'_moments_μB": {"the_free_atom": 5.0, "an_atom_of_its_crystal": {"r²SCAN": 3.7, "r²SCAN+rVV10": 3.7, "PBEsol": 0.9}}, "mean_charge_levels_over_the_valence_edge_eV": {"r²SCAN": {"+3/+2": -0.54, "+2/+1": 0.23, "+1/0": 0.44}, "r²SCAN+rVV10": {"+3/+2": -0.54, "+2/+1": 0.22, "+1/0": 0.43}, "PBEsol": {"+3/+2": -0.52, "+2/+1": 0.08, "+1/0": 0.38}, "HSE06": {"+3/+2": -0.43, "+2/+1": 0.54, "+1/0": 0.58}, "DD-PBE0": {"+3/+2": -0.31, "+2/+1": 0.53, "+1/0": 0.68}}, "methods_agree_on": {"the_stablest_charge": true, "the_sign_from_its_crystal": false, "the_sign_from_the_free_atom": true}, "by_charge": {"0": {"mean_from_its_crystal_eV": {"r²SCAN": -0.79, "r²SCAN+rVV10": -0.85, "PBEsol": 0.12}, "mean_from_the_free_atom_eV": {"r²SCAN": -4.01, "r²SCAN+rVV10": -4.3, "PBEsol": -4.44, "HSE06": -3.59, "DD-PBE0": -3.6}, "r²SCAN_lowest_sites": {"cell 1": {"film's_bonds_changed": {"broken": {"As–Se": 1, "As–As": 1, "Ge–Se": 1}, "made": {"As–Se": 1, "Ge–Se": 1}}, "neighbours_Å": "Se 2.47, As 2.56, Se 2.59, As 2.73", "guest's_Bader_charge_e": 1.05, "cell's_moment_μB": 5.0, "guest's_Hirshfeld_moment_μB": 4.45, "highest_filled_level": {"over_the_film's_valence_edge_eV": 0.31, "share_on_the_guest": 0.13}, "atoms_within_3.6_Å_of_the_guest_xyz": "Se -2.31 -0.51 -0.72; As -0.52 1.08 2.27; Se 1.48 -1.73 1.23; As 1.26 1.89 -1.51; Ge -2.77 1.71 -1.18; As 0.45 -0.87 3.35"}, "cell 2": {"from_its_crystal_eV": -1.02, "film's_bonds_changed": {"broken": {"As–Se": 2, "Ge–Se": 1}, "made": {"As–Se": 1, "As–Ge": 1}}, "neighbours_Å": "Se 2.48, As 2.61, Se 2.65, Se 2.71, Se 2.73", "guest's_Bader_charge_e": 1.11, "cell's_moment_μB": 5.0, "guest's_Hirshfeld_moment_μB": 4.42, "atoms_within_3.6_Å_of_the_guest_xyz": "Se -0.41 2.21 1.04; As -1.37 -0.67 -2.11; Se 1.41 -2.24 -0.16; Se -1.76 -1.67 1.20; Se 1.74 1.20 -1.73; Ge 2.02 1.59 2.00"}}}, "+1": {"mean_from_its_crystal_eV": {"r²SCAN": -0.57, "r²SCAN+rVV10": -0.62, "PBEsol": 0.27}, "mean_from_the_free_atom_eV": {"r²SCAN": -3.8, "r²SCAN+rVV10": -4.08, "PBEsol": -4.29, "HSE06": -3.28, "DD-PBE0": -3.36}, "r²SCAN_lowest_sites": {"cell 1": {"from_its_crystal_eV": -0.6, "charge_correction_in_that_eV": 0.1, "film's_bonds_changed": {"broken": {"As–Se": 3, "As–As": 1, "Ge–Se": 2}, "made": {"As–Se": 3, "Ge–Se": 2}}, "neighbours_Å": "Se 2.40, As 2.50, Se 2.58, Se 2.61, Se 2.70", "guest's_Bader_charge_e": 1.07, "cell's_moment_μB": 4.0, "guest's_Hirshfeld_moment_μB": 4.0, "lowest_empty_level": {"over_the_film's_valence_edge_eV": 0.88, "share_on_the_guest": 0.15}, "atoms_within_3.6_Å_of_the_guest_xyz": "Se -1.29 -0.33 -1.99; As 2.05 0.50 -1.34; Se 2.25 0.67 1.07; Se -1.87 1.38 1.18; Se -0.77 -2.06 1.56; Ge -2.76 -0.77 1.60; Ge 0.10 -2.08 -2.71"}, "cell 2": {"from_its_crystal_eV": -0.54, "charge_correction_in_that_eV": 0.14, "film's_bonds_changed": {"broken": {"As–As": 1, "As–Se": 2, "Ge–Se": 1}, "made": {"As–Se": 2, "As–Ge": 1}}, "neighbours_Å": "Se 2.47, As 2.61, Se 2.64, Se 2.72, Se 2.78", "guest's_Bader_charge_e": 1.12, "cell's_moment_μB": 6.0, "guest's_Hirshfeld_moment_μB": 4.43, "atoms_within_3.6_Å_of_the_guest_xyz": "Se -0.33 2.25 0.98; As -1.33 -0.60 -2.16; Se 1.36 -2.26 -0.21; Se -1.83 -1.62 1.18; Se 1.71 1.25 -1.79; Ge 2.11 1.62 1.92"}}}, "+2": {"mean_from_its_crystal_eV": {"r²SCAN": -0.14, "r²SCAN+rVV10": -0.2, "PBEsol": 0.72}, "mean_from_the_free_atom_eV": {"r²SCAN": -3.37, "r²SCAN+rVV10": -3.65, "PBEsol": -3.83, "HSE06": -2.93, "DD-PBE0": -2.97}, "r²SCAN_lowest_sites": {"cell 1": {"from_its_crystal_eV": -0.33, "charge_correction_in_that_eV": 0.47, "film's_bonds_changed": {"broken": {"As–Se": 1, "Ge–Se": 1}, "made": {"As–Se": 1, "Ge–Se": 1}}, "neighbours_Å": "Se 2.58, Ge 2.66, Se 2.69, Se 2.70, Se 2.72, Se 2.79", "guest's_Bader_charge_e": 1.11, "cell's_moment_μB": 5.0, "guest's_Hirshfeld_moment_μB": 4.41, "atoms_within_3.6_Å_of_the_guest_xyz": "Se -2.29 -1.02 0.60; Ge 2.05 1.66 0.35; Se 0.78 -0.94 -2.39; Se -0.47 0.74 2.56; Se -1.20 2.10 -1.25; Se 1.50 -2.18 0.88; Ge -0.21 1.08 -3.21; Ge -1.22 -1.63 2.85"}, "cell 2": {"from_its_crystal_eV": 0.04, "charge_correction_in_that_eV": 0.59, "film's_bonds_changed": "none", "neighbours_Å": "Se 2.49, As 2.57, Se 2.62, Se 2.71, Se 2.71, Ge 2.98", "guest's_Bader_charge_e": 1.1, "cell's_moment_μB": 5.0, "guest's_Hirshfeld_moment_μB": 4.36, "atoms_within_3.6_Å_of_the_guest_xyz": "Se -0.57 2.32 0.71; As -1.47 -0.67 -2.00; Se 1.26 -2.30 -0.18; Se 1.61 1.19 -1.82; Se -1.66 -1.48 1.55; Ge 1.72 1.53 1.90"}}}, "+3": {"mean_from_its_crystal_eV": {"r²SCAN": 1.06, "r²SCAN+rVV10": 1.0, "PBEsol": 1.76}, "mean_from_the_free_atom_eV": {"r²SCAN": -2.17, "r²SCAN+rVV10": -2.46, "PBEsol": -2.79, "HSE06": -1.61, "DD-PBE0": -1.74}, "r²SCAN_lowest_sites": {"cell 1": {"from_its_crystal_eV": 0.77, "charge_correction_in_that_eV": 1.08, "film's_bonds_changed": {"broken": {"As–Se": 1, "Ge–Se": 1}, "made": {"As–Se": 1, "Ge–Se": 1}}, "neighbours_Å": "Se 2.53, Se 2.59, Ge 2.62, Se 2.63, Se 2.71, Se 2.80", "guest's_Bader_charge_e": 1.1, "cell's_moment_μB": 4.0, "guest's_Hirshfeld_moment_μB": 4.12, "atoms_within_3.6_Å_of_the_guest_xyz": "Se -2.24 -1.06 0.49; Se -0.50 0.68 2.44; Ge 1.94 1.70 0.46; Se 0.87 -0.85 -2.34; Se -1.19 2.09 -1.24; Se 1.48 -2.23 0.85; Ge -0.18 1.12 -3.24; Ge -1.25 -1.70 2.78"}, "cell 2": {"from_its_crystal_eV": 1.34, "charge_correction_in_that_eV": 1.24, "film's_bonds_changed": {"broken": {"As–As": 1}, "made": {"As–Se": 1}}, "neighbours_Å": "Se 2.49, As 2.56, Se 2.62, Se 2.71, Se 2.73, Ge 2.97", "guest's_Bader_charge_e": 1.1, "cell's_moment_μB": 4.0, "guest's_Hirshfeld_moment_μB": 4.35, "atoms_within_3.6_Å_of_the_guest_xyz": "Se -0.52 2.32 0.71; As -1.43 -0.64 -2.03; Se 1.26 -2.29 -0.20; Se -1.66 -1.48 1.55; Se 1.60 1.19 -1.86; Ge 1.73 1.49 1.91"}}}}, "charges_with_no_value": {"+4": "In r²SCAN a hole lies in the film, or in a new bond between its anions, in most or all of the cells."}, "doubts": ["Some of these results are doubtful; see the notes after them."], "notes_on_the_results": {"doubts": ["No lower charge than the stablest was tried.", "At charge 0 in cell 1, the guest binds to or undoes a flaw of the cell's own (As with 4 bonds, Ge with 2 bonds, Se with 1 bonds), which may hold some of the charge, and may be rarer in a real film.", "At charge 0 in cell 1, the film ends 0.21 eV lower in r²SCAN once the guest is taken out again, and that gain isn't counted.", "At charge 0 in cell 2, the guest binds to or undoes a flaw of the cell's own (Se with 3 bonds), which may hold some of the charge, and may be rarer in a real film.", "At charge +1 in cell 1, the guest binds to or undoes a flaw of the cell's own (As with 4 bonds, Se with 1 bonds, Se with 3 bonds), which may hold some of the charge, and may be rarer in a real film.", "At charge +1 in cell 1, the film ends 0.25 eV lower in r²SCAN once the guest is taken out again, and that gain isn't counted.", "At charge +1 in cell 2, in r²SCAN, r²SCAN+rVV10 and PBEsol, a hole lies in the film, or in a new bond between its anions.", "At charge +1 in cell 2, in HSE06 and DD-PBE0, much of the spin lies in the film, away from the guest.", "At charge +1 in cell 2, the state in PBEsol has a moment of about 4 μB, but the structure was found with 6.", "At charge +1 in cell 2, the guest binds to or undoes a flaw of the cell's own (Se with 1 bonds, Se with 3 bonds), which may hold some of the charge, and may be rarer in a real film.", "At charge +2 in cell 1, the guest binds to or undoes a flaw of the cell's own (Ge with 2 bonds, Ge with 3 bonds, Se with 3 bonds), which may hold some of the charge, and may be rarer in a real film.", "At charge +2 in cell 2, the guest binds to or undoes a flaw of the cell's own (Ge with 3 bonds), which may hold some of the charge, and may be rarer in a real film.", "At charge +3 in cell 1, the guest binds to or undoes a flaw of the cell's own (Ge with 2 bonds, Ge with 3 bonds, Se with 3 bonds), which may hold some of the charge, and may be rarer in a real film.", "At charge +3 in cell 2, in r²SCAN, r²SCAN+rVV10, PBEsol, HSE06 and DD-PBE0, a hole lies in the film, or in a new bond between its anions.", "At charge +3 in cell 2, the guest binds to or undoes a flaw of the cell's own (Ge with 3 bonds, Se with 1 bonds), which may hold some of the charge, and may be rarer in a real film."]}, "run_times": ["the guest's starting places, by geometry alone, 2 runs: 9 to 13 s each on 4 vCPUs (AMD EPYC 9755).", "relaxations with a learned potential, and not DFT, 20 runs (101 atoms): 3 to 18 s each on one shared H100.", "relaxations at each charge, in r²SCAN at the searches' cutoff, in our DFT code, 2 runs (101 atoms): 385 to 500 s each on one H100.", "single points in r²SCAN, then r²SCAN+rVV10, then PBEsol, with the search for lower states, in our DFT code, 10 runs (100 to 101 atoms): 223 to 1,646 s each on 8 vCPUs (AMD EPYC, AMD EPYC 9755, Intel Xeon).", "single points in HSE06, then DD-PBE0, with the search for lower states, in our DFT code, 2 runs (100 atoms): 1,172 to 3,849 s each on 16 vCPUs (AMD EPYC, Intel Xeon).", "relaxations at each charge, in r²SCAN at the searches' cutoff, in our DFT code, 2 runs (101 atoms): 3,901 to 8,926 s each on 4 vCPUs (AMD EPYC 9755).", "single points in HSE06, then DD-PBE0, with the search for lower states, in our DFT code, 8 runs (101 atoms): 46 to 81 s each on one H100.", "relaxations of the film with the guest taken out, in r²SCAN at the searches' cutoff, in our DFT code, 2 runs (100 atoms): 1,244 to 1,334 s each on 4 vCPUs (AMD EPYC 9755).", "single points in r²SCAN, with the search for lower states, in our DFT code, 2 runs (100 atoms): 380 to 462 s each on 8 vCPUs (AMD EPYC 9755).", "the free atom in r²SCAN, in our DFT code (1 atoms): 28 s on 8 vCPUs (AMD EPYC).", "the free atom in r²SCAN+rVV10, in our DFT code (1 atoms): 37 s on 8 vCPUs (AMD EPYC).", "the free atom in PBEsol, in our DFT code (1 atoms): 21 s on 8 vCPUs (AMD EPYC).", "the free atom in HSE06, in our DFT code (1 atoms): 31 s on 8 vCPUs (AMD EPYC).", "the free atom in DD-PBE0, in our DFT code (1 atoms): 38 s on 8 vCPUs (AMD EPYC 9755).", "the guest's own crystal, relaxed in r²SCAN, in our DFT code (2 atoms): 22 s on 8 vCPUs (AMD EPYC).", "the guest's own crystal, relaxed in r²SCAN+rVV10, in our DFT code (2 atoms): 30 s on 8 vCPUs (AMD EPYC).", "the guest's own crystal, relaxed in PBEsol, in our DFT code (2 atoms): 14 s on 8 vCPUs (AMD EPYC)."]}